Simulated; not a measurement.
{"fragment": "NHN", "formula": "HN2", "face": "Pt(111)", "about": "Part of a network of reactions for the thermal atomic layer deposition of Pt on itself. The slab was cut from the crystal at rev-vdW-DF2's lattice (a = 3.954 Å), and is 6.8 Å thick, with its lowest 50% of atoms held. In rev-vdW-DF2's tests of this slab with Cl, CO and an adatom, a finer k-mesh than the energies' moved an energy of adsorption by up to 0.02 eV (1.5%), a wider cell (where the site was the same) by 0.03 eV (1.7%), and more held layers by 0.04 eV (2.7%), where the percentages are of those energies' mean size.", "method": "Plane-wave PAW DFT. rev-vdW-DF2 made the structures and vibrations, from starts that learned potentials proposed, and r²SCAN+rVV10, optB88-vdW and RPBE are single points on those structures. optB88-vdW is close kin to rev-vdW-DF2, so their agreement shows little, and RPBE has no dispersion, so it binds large fragments too weakly. A star marks what is adsorbed. Each fragment is alone in its cell on a clean face, where a film that grows is crowded and rough. Energies are electronic, with no zero-point energy unless they say so. The slab is Pt76, with its lowest 38 atoms held, in a cell of 1.29 nm² by 22.5 Å, with a dipole correction. Its k-mesh is 2×2 shifted for structures and 3×3 shifted for energies, which are extrapolated from a Gaussian smearing of 0.2 eV. Each energy had a search for lower electronic states. rev-vdW-DF2's also tested for a magnet, and the other methods have spin only where it found one. Free molecules and solids were relaxed in rev-vdW-DF2 too, in cells and meshes of their own, and each method has one cutoff for them and the slab. Atoms count as bonded within 1.22 times the sum of their covalent radii plus 0.1 Å, and hollows of different stacking aren't told apart. Wavenumbers are with the slab held still, so by the reduced mass the stretch of a bond to one of its atoms is too low, by up to about half where that atom is much the lighter.", "search": "The learned potential PET-MAD relaxed 40 starts, which were made by docking it at random sites. It then tried 16 changes to the lowest. Another learned potential relaxed 96 more starts. DFT relaxed 4 of the proposed structures.", "known_errors": ["Against 9 binding energies of H, O and small molecules on Ru, Rh and Ir, derived from measurements, the mean absolute error was 0.33 eV (29% of the mean size) in rev-vdW-DF2, 0.49 (43%) in r²SCAN+rVV10, 0.33 (29%) in optB88-vdW and 0.29 (25%) in RPBE. In rev-vdW-DF2, all of them were too strong. RPBE's error is mostly that of NH₃ and two alkanes, which it binds too weakly or not at all. In rev-vdW-DF2, 7 differences between them of over 0.2 eV (0.61 on average) were 25% off, and 100% had the right sign. So rev-vdW-DF2 missed our pass mark (0.2 eV and 25%, with differences under 50% off and 85% right in sign). Trends between faces are barely tested. No measured case had a halogen, a precursor or a large ligand, or was on Mo or a compound.", "A random 75 early fragments were searched again, about three times as hard and from another seed. In rev-vdW-DF2 that found a state over 0.1 eV lower (3% of a mean formation energy) in 6 of them, by at most 0.8 eV. The larger ones among them had had about 50 to 65 starts on PET-MAD, where later ones have 112."], "first_starts_that_became_something_else_on_PET-MAD": {"N2* + H*": 11}, "formation_energy_eV": {"reaction": "2 NH3(g) → NHN* + 2.5 H2(g)", "rev-vdW-DF2": 1.87, "r²SCAN+rVV10": 1.98, "optB88-vdW": 1.85, "RPBE": 2.59, "range": "0.74 eV, 36% of their mean size (0.13 eV without RPBE)", "signs": "agree"}, "in_rev-vdW-DF2": {"bonded": "N to 1 Pt (×2)", "bonds_to_the_slab_Å": {"N1–Pt(s)": [1.97], "N2–Pt(s)": [2.02]}, "own_bonds_Å": {"N1–N2": 1.24, "N2–H3": 1.03}, "bader_charge_e": -0.15, "bader_charges_e": {"N1": -0.17, "N2": -0.42, "H3": 0.43}, "work_function_eV": {"clean": 5.95, "with_it": 5.42}, "d_band_centre_of_the_bonded_atoms_when_clean_eV": -2.18, "largest_move_of_a_slab_atom_Å": 0.16, "wavenumbers_cm-1": "126 278 319 438 553 628 1229 1461 3255", "poses_and_their_eV_above_it_on_the_structures_mesh": [["N to 1 Pt (×2)", 0.0], ["N to 2 Pt; N to 1 Pt", 0.3], ["N to 2 Pt", 0.32]], "structure_Å": "N1 0.00 0.00 1.98; N2 0.99 0.74 1.94; H3 1.40 1.04 2.85; Pt(s) -0.58 -0.48 0.16; Pt(s) 1.71 1.21 0.11"}, "run_times": ["a search for a fragment's poses with the learned potential PET-MAD (79 atoms): 303 s on 16 vCPUs (Intel Xeon).", "relaxations with a learned potential, and not DFT (79 atoms): 13 s on one shared H100.", "rev-vdW-DF2 relaxation of a slab, 5 runs (76 to 79 atoms): 85 to 238 s each on 16 vCPUs (AMD EPYC, Intel Xeon).", "rev-vdW-DF2 single point on a slab, with a search for lower electronic states, 3 runs (76 to 79 atoms): 46 to 792 s each on 16 vCPUs (AMD EPYC, Intel Xeon).", "r²SCAN+rVV10 single point on a slab, with a search for lower electronic states, 2 runs (76 to 79 atoms): 199 to 208 s each on 16 vCPUs (AMD EPYC).", "optB88-vdW single point on a slab, with a search for lower electronic states, 2 runs (76 to 79 atoms): 71 to 73 s each on 16 vCPUs (AMD EPYC).", "RPBE single point on a slab, with a search for lower electronic states, 2 runs (76 to 79 atoms): 71 to 78 s each on 16 vCPUs (AMD EPYC, Intel Xeon).", "rev-vdW-DF2 force constants of an adsorbate by finite differences in the DFT code (79 atoms): 363 s on 16 vCPUs (AMD EPYC)."]}